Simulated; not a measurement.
{"material": "amorphous Hf₈₃Ta₁₂Si₅ oxide", "family": "amorphous high-κ oxides", "design": {"base": "Hf", "second": "Ta", "second_percent": 12, "third": "Si", "third_percent": 5, "fourth": null, "fourth_percent": 0, "nitrogen": 0}, "nominal_atomic_percent": {"Hf": 27.12, "O": 67.32, "Si": 1.63, "Ta": 3.92}, "method": "One cell of this glass, which learned potentials quenched from the melt and DFT then relaxed. One cell's values scatter about the glass's. Springs kept the hot anions from pairing. So fast a quench leaves more disorder than a real glass has, and the composition may really crystallise or unmix. VASP then calculated the cells in r²SCAN+rVV10 at one k-point, without spin. A cell counts as relaxed if no force is over 0.15 eV/Å. A learned potential proposes how the ions follow a strain or a field, and directions in which it slides are pinned. That can leave one cell's modulus a fifth too high. The moduli are Voigt's averages, an upper bound. Neighbours are counted within 1.32 times the cation's usual distance to its three nearest anions, and their means are over the cations. The mean bond length averages each kind of bond's median. The formation energy is from the elements' crystals and molecules, whose runs had their own cutoff and k-meshes, with no correction. The electrons' responses are plain r²SCAN's. The spectrum is of independent electrons on a finer mesh, with the empty bands raised by HSE06's shift. Tauc's line is fitted where α is 30,000 to 200,000 per cm, and no gap is given where it ends well below the cells' lowest transitions. The index is at 633 nm, from ε∞ in a finite field, with that spectrum's dispersion.", "check_against_measurements": {"summary": "Against measurements on dense films and bulk glasses of oxides and oxynitrides, this method's mean error, and its root-mean-square error in a change, were: density 1% low and 5% (45 cases); Young's modulus 18% low and 21% (29 cases); index 1% high and 3% (34 cases); dielectric constant κ 3% low and 37% (76 cases); Tauc gap 13% low and 23% (31 cases, and 1 with no value). Over amorphous materials of all sorts, they were 1% high and 2% for 50 bond lengths, and 1% high and 13% for 53 coordination numbers. No formation energy or thermal conductivity was compared.", "properties": {"density": {"bar": "met", "least_change_taken_as_resolved": "12%"}, "Young's modulus": {"bar": "missed, with an error in a change of 21% (23% among films), against a bar of 11% and 64% for predicting no change", "least_change_taken_as_resolved": "26%"}, "refractive index": {"bar": "missed, with an error in a change of 4.1% among films, against a bar of 3.5% and 19% for predicting no change", "least_change_taken_as_resolved": "7%"}, "dielectric constant κ": {"bar": "missed, with an error in a change of 37% (45% among films), against a bar of 15% and 90% for predicting no change", "least_change_taken_as_resolved": "57%"}, "Tauc gap": {"bar": "missed, with an error in a change of 23%, against a bar of 9% and 39% for predicting no change", "least_change_taken_as_resolved": "26%"}, "mean bond length": {"bar": "missed, with an error in a change of 2.7% among films, against a bar of 2% and 22% for predicting no change", "least_change_taken_as_resolved": "4%"}, "mean coordination number": {"bar": "missed, with an error in a change of 13% (15% among films), against a bar of 10% and 69% for predicting no change", "least_change_taken_as_resolved": "17%"}}}, "atoms_in_the_cell": {"Hf": 27, "O": 66, "Si": 1, "Ta": 4}, "density_g_per_cm3": 9.017, "youngs_modulus_gpa": 146.781, "mean_coordination": 6.312, "mean_bond_length_angstrom": 2.087, "formation_energy_ev_per_atom": -3.61, "static_dielectric_constant": 19.472, "refractive_index": 2.082, "tauc_gap_ev": 5.331, "bulk_modulus_gpa": 125.807, "shear_modulus_gpa": 56.214, "electronic_dielectric_constant": 4.206, "hse06_gap_between_levels_at_gamma_ev": 5.123, "failures": [], "structure_from_the_learned_potential": {"cubic_cell_side_angstrom": 10.703, "positions_angstrom": {"Hf": [[8.647, 3.349, 0.187], [5.176, 2.49, 3.771], [2.066, 0.196, 4.86], [10.703, 2.916, 5.781], [4.406, 7.631, 3.943], [5.489, 9.062, 10.05], [7.592, 2.115, 5.911], [7.943, 4.376, 3.295], [10.279, 6.265, 4.946], [9.303, 0.789, 3.176], [2.91, 2.26, 7.287], [3.39, 3.198, 0.528], [10.512, 8.284, 9.673], [0.685, 8.724, 1.974], [9.769, 10.163, 6.218], [8.79, 5.228, 8.156], [6.462, 10.164, 4.014], [0.775, 2.91, 9.338], [3.604, 0.199, 2.067], [7.286, 7.516, 5.66], [6.021, 3.359, 8.766], [8.444, 7.938, 2.396], [8.478, 0.578, 9.018], [5.293, 10.652, 7.153], [2.358, 10.4, 9.678], [6.739, 0.921, 1.094], [5.852, 5.434, 0.915]], "O": [[4.619, 9.598, 3.411], [4.348, 10.511, 9.059], [1.863, 10.178, 2.91], [5.305, 6.903, 5.798], [4.996, 4.544, 2.852], [5.229, 10.267, 0.992], [1.539, 8.806, 8.549], [3.479, 8.699, 10.608], [4.819, 7.06, 1.896], [1.845, 2.137, 5.538], [2.88, 3.132, 9.285], [7.176, 0.717, 7.525], [10.297, 7.15, 3.098], [7.611, 9.918, 2.28], [1.622, 1.101, 8.457], [4.773, 1.983, 1.709], [7.561, 3.485, 7.437], [3.543, 1.223, 3.779], [7.084, 3.714, 1.605], [9.734, 4.781, 6.382], [2.605, 3.865, 2.673], [7.272, 6.486, 7.436], [0.976, 9.601, 6.152], [9.812, 6.847, 8.608], [6.715, 3.556, 4.677], [6.705, 8.036, 3.747], [1.2, 7.223, 0.323], [3.158, 6.07, 4.211], [5.015, 4.901, 7.995], [9.432, 8.22, 0.696], [0.404, 4.478, 4.191], [9.229, 8.209, 5.691], [8.263, 6.024, 4.486], [9.611, 9.766, 8.312], [5.721, 8.727, 8.077], [9.022, 2.756, 4.366], [9.943, 9.618, 2.999], [9.955, 4.26, 9.532], [7.182, 2.038, 10.035], [1.234, 3.58, 0.559], [0.836, 9.797, 0.213], [7.456, 4.738, 9.825], [4.91, 2.079, 7.7], [3.939, 3.619, 4.991], [5.789, 1.129, 5.347], [5.186, 3.76, 10.556], [9.499, 1.59, 6.896], [3.372, 0.341, 6.52], [2.472, 7.781, 2.51], [1.039, 6.763, 6.199], [3.452, 7.176, 7.788], [7.29, 10.152, 10.202], [8.701, 1.566, 1.398], [3.149, 8.652, 5.306], [7.504, 6.198, 1.891], [0.026, 0.718, 4.825], [9.597, 4.228, 1.895], [9.855, 1.786, 9.838], [6.781, 1.324, 3.106], [2.697, 1.105, 0.46], [5.58, 6.93, 9.942], [1.093, 3.477, 7.444], [0.369, 1.891, 2.652], [6.385, 9.367, 5.864], [8.287, 0.19, 4.924], [3.474, 5.319, 0.523]], "Si": [[3.605, 4.629, 3.783]], "Ta": [[3.043, 7.103, 0.853], [5.29, 6.71, 7.858], [2.114, 8.092, 6.789], [0.657, 3.628, 2.411]]}}, "structure_relaxed_by_dft": {"cubic_cell_side_angstrom": 10.687, "positions_angstrom": {"Hf": [[8.642, 3.347, 0.194], [5.164, 2.471, 3.758], [2.049, 0.218, 4.853], [10.677, 2.914, 5.77], [4.406, 7.628, 3.914], [5.498, 9.052, 10.031], [7.567, 2.109, 5.906], [7.925, 4.372, 3.286], [10.264, 6.251, 4.954], [9.282, 0.795, 3.173], [2.92, 2.295, 7.254], [3.387, 3.182, 0.526], [10.498, 8.288, 9.656], [0.69, 8.707, 1.98], [9.748, 10.148, 6.213], [8.764, 5.223, 8.156], [6.465, 10.144, 4.013], [0.783, 2.912, 9.312], [3.592, 0.184, 2.063], [7.276, 7.487, 5.658], [6.003, 3.352, 8.754], [8.449, 7.93, 2.406], [8.468, 0.605, 8.982], [5.273, 10.625, 7.128], [2.366, 10.397, 9.652], [6.73, 0.922, 1.084], [5.86, 5.416, 0.899]], "O": [[4.618, 9.595, 3.396], [4.356, 10.503, 9.04], [1.853, 10.161, 2.917], [5.288, 6.89, 5.79], [4.989, 4.533, 2.851], [5.222, 10.246, 0.986], [1.535, 8.813, 8.527], [3.481, 8.711, 10.588], [4.83, 7.055, 1.884], [1.834, 2.153, 5.517], [2.888, 3.128, 9.259], [7.153, 0.701, 7.498], [10.297, 7.126, 3.091], [7.611, 9.905, 2.276], [1.623, 1.114, 8.436], [4.771, 1.968, 1.707], [7.561, 3.47, 7.446], [3.527, 1.217, 3.768], [7.065, 3.693, 1.607], [9.711, 4.782, 6.382], [2.605, 3.844, 2.69], [7.248, 6.468, 7.433], [0.965, 9.589, 6.126], [9.795, 6.848, 8.594], [6.698, 3.544, 4.672], [6.695, 8.022, 3.745], [1.209, 7.215, 0.324], [3.153, 6.069, 4.2], [4.977, 4.868, 7.97], [9.427, 8.216, 0.702], [0.389, 4.467, 4.195], [9.216, 8.185, 5.688], [8.247, 6.016, 4.479], [9.594, 9.754, 8.304], [5.668, 8.69, 8.052], [8.995, 2.743, 4.364], [9.924, 9.589, 3.02], [9.933, 4.254, 9.512], [7.175, 2.037, 10.013], [1.237, 3.568, 0.558], [0.853, 9.782, 0.218], [7.427, 4.735, 9.827], [4.917, 2.062, 7.676], [3.941, 3.61, 5.008], [5.773, 1.113, 5.322], [5.178, 3.736, 10.545], [9.477, 1.58, 6.907], [3.352, 0.354, 6.512], [2.495, 7.784, 2.501], [1.054, 6.75, 6.176], [3.413, 7.14, 7.79], [7.284, 10.146, 10.171], [8.688, 1.566, 1.39], [3.177, 8.653, 5.308], [7.499, 6.177, 1.896], [0.007, 0.735, 4.827], [9.577, 4.214, 1.896], [9.842, 1.797, 9.829], [6.78, 1.32, 3.099], [2.694, 1.109, 0.452], [5.548, 6.909, 9.927], [1.092, 3.485, 7.425], [0.367, 1.885, 2.652], [6.396, 9.345, 5.865], [8.267, 0.198, 4.927], [3.47, 5.293, 0.539]], "Si": [[3.603, 4.622, 3.792]], "Ta": [[3.061, 7.093, 0.834], [5.252, 6.686, 7.833], [2.113, 8.095, 6.771], [0.659, 3.629, 2.406]]}}, "run_times": ["melt and quench on the learned potential PET-MAD-S 1.6 (with VASP's single points, to correct its pressure), 6 runs (98 to 101 atoms): 3,512 to 8,797 s each on 4 vCPUs (AMD EPYC, Intel Xeon).", "r²SCAN+rVV10 relaxation in VASP, 6 runs (98 to 101 atoms): 225 to 745 s each on 16 vCPUs (AMD EPYC, Intel Xeon).", "r²SCAN response to a field in VASP, 4 runs (98 to 101 atoms): 1,013 to 1,653 s each on 16 vCPUs (AMD EPYC, Intel Xeon).", "r²SCAN+rVV10 force constants in VASP, 4 runs (98 to 101 atoms): 593 to 1,006 s each on 16 vCPUs (AMD EPYC, Intel Xeon).", "r²SCAN+rVV10 elastic constants in VASP, 6 runs (98 to 101 atoms): 734 to 1,589 s each on 16 vCPUs (AMD EPYC, Intel Xeon).", "HSE06 levels in VASP, 4 runs (98 to 101 atoms): 159 to 327 s each on 16 vCPUs (AMD EPYC, Intel Xeon).", "r²SCAN optical spectrum in VASP, 4 runs (98 to 101 atoms): 539 to 840 s each on 16 vCPUs (AMD EPYC)."]}